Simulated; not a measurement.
{"formula": "SrPd2Sb", "space_group": "R-3m", "property": "plasma frequency and Fermi velocity", "method": {"name": "r²SCAN", "program": "The DFT code and BoltzTraP2 26.3.1", "known_error": "In our tests on 28 metals, its plasma frequencies missed the measured ones by 13% in the median and were mostly too high, most of all in the magnets Fe and FeSn, at 1.7 and 2.6 times the measured."}, "notes": ["BoltzTraP2 interpolated the bands from 264 irreducible k-points. The sums over the Fermi surface are at 300 K, without spin–orbit coupling. The plasma frequency is Drude's, unscreened. All electrons are taken to have one mean free path λ, which isn't calculated. Correlations that make electrons heavier are left out."], "caution": "The crystal's structure or ground state is in some doubt; see the notes after the results.", "values": {"plasma_frequency_eV": 4.86, "rms_fermi_velocity_1e5_m_per_s": 6.96, "resistivity_times_mean_free_path_1e-16_ohm_m2": 16.7, "lowest_plasma_frequency_eV": 1.37, "highest_plasma_frequency_eV": 5.87, "resistivity_times_mean_free_path_along_best_axis_1e-16_ohm_m2": 11.7, "resistivity_times_mean_free_path_along_worst_axis_1e-16_ohm_m2": 111}, "structure": {"cell": {"a": 4.613, "c": 15.547}, "sites": [["Sr", "3a", 0, 0, 0], ["Pd", "6c", 0, 0, 0.1979], ["Sb", "3b", 0, 0, 0.5]], "relaxed_in": "r²SCAN", "starting_structure": "a calculated one from the Alexandria database"}, "ground_state": {"method": "r²SCAN", "program": "dft", "energy_above_hull_meV_per_atom": 50, "magnetic_order": "none"}, "notes_on_the_results": {"notes": ["The plasma frequency is 5.87 eV in the ab plane and 1.37 along c, with a root mean square of 4.86. On their own k-mesh, these sums have 0.45 states per eV and atom at the Fermi level.", "The resistivity times λ is 11.7 × 10⁻¹⁶ Ω m² in the ab plane and 111 along c, with a harmonic mean of 16.7.", "The remaining notes are on the crystal's structure and ground state.", "The crystal lies 50 meV per atom above another structure of this formula, one built by analogy with a form of SrPd₂Ge, in space group Pna2_1."]}, "run_times": {"this_property": ["r²SCAN single point with band energies, 3 runs (4 atoms, 675 k-points): from 7 s (bands at 80 k-points) to 32 s (bands at 264 k-points) on 4 vCPUs (Intel Xeon), summing to 58 s.", "BoltzTraP2, band interpolation and Boltzmann transport, 2 runs (4 atoms, 3 bands): 7 s (264 irreducible k-points) and 8 s (80 irreducible k-points) on 4 vCPUs (AMD EPYC).", "Together these used 4.9 vCPU-minutes."]}}